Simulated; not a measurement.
{"material": "amorphous Fe₇₃B₂₂Mo₅", "nominal_atomic_percent": {"B": 22.0, "Fe": 73.0, "Mo": 5.0}, "how_its_cells_were_made": "The learned potential PET-OMat-S 1.0 cooled 4 melts of about 100 atoms (starting temperature 2400 to 2600 K) at 66 to 72 K/ps, with its pressure corrected to DFT's, to 45% of their starting temperature, and then to 300 K in a few ps. VASP, in r²SCAN at one k-point, with collinear spin from a ferromagnetic start, then relaxed each glass's atoms and volume at 0 K. So fast a quench leaves more disorder than a real glass has, and the composition may really crystallise or unmix.", "cell": "Number 4 of 4. One cell's values scatter about the glass's.", "atoms_in_the_cell": {"B": 22, "Fe": 73, "Mo": 5}, "structure": {"method": "A learned potential's quench, relaxed in r²SCAN by VASP.", "cubic_cell_side_angstrom": 10.231, "positions_angstrom": {"B": [[3.63, 8.25, 0.66], [9.02, 2.01, 8.31], [3.64, 5.1, 0.58], [2.01, 1.19, 0.26], [7.46, 6.81, 7.2], [0.01, 1.34, 2.79], [0.38, 4.44, 2.95], [6.02, 0.4, 1.71], [5.92, 2.02, 7.35], [10.05, 8.28, 4.51], [4.84, 6.76, 5.68], [5.46, 5.17, 8.5], [4.83, 1.83, 1.93], [0.86, 7.71, 1.57], [5.0, 0.8, 4.7], [9.15, 6.05, 9.69], [3.12, 9.32, 6.89], [5.97, 0.17, 10.11], [7.58, 9.58, 7.34], [4.83, 8.16, 3.2], [6.41, 7.61, 2.49], [0.04, 9.06, 6.11]], "Fe": [[0.08, 5.56, 1.12], [10.19, 0.57, 0.86], [4.4, 0.07, 2.95], [6.54, 2.18, 0.83], [1.57, 4.81, 7.24], [1.86, 8.68, 5.14], [0.18, 9.27, 2.67], [4.5, 8.95, 5.27], [6.66, 0.6, 5.92], [7.47, 6.87, 0.83], [1.83, 4.38, 9.99], [1.09, 2.63, 3.99], [0.54, 6.85, 6.12], [9.76, 4.48, 4.93], [2.84, 0.56, 4.62], [8.42, 7.92, 2.94], [7.31, 4.23, 4.53], [0.66, 1.35, 8.89], [9.15, 9.93, 9.05], [5.26, 9.68, 7.91], [6.28, 5.33, 6.46], [7.94, 4.47, 0.63], [8.46, 6.69, 5.15], [3.39, 5.52, 8.67], [0.87, 2.86, 1.35], [8.69, 2.11, 0.1], [5.8, 4.07, 2.59], [2.89, 0.35, 8.65], [1.64, 9.2, 0.21], [3.49, 2.81, 0.73], [6.39, 1.77, 3.37], [0.28, 2.81, 6.61], [7.79, 9.63, 0.83], [4.6, 3.67, 7.42], [3.88, 0.18, 0.58], [6.61, 8.18, 6.09], [8.53, 5.55, 2.85], [4.14, 1.11, 6.64], [8.33, 0.46, 2.82], [0.91, 6.61, 8.8], [3.8, 2.56, 3.61], [4.99, 6.73, 10.0], [8.74, 1.91, 4.71], [1.13, 8.89, 7.87], [3.29, 8.13, 8.85], [4.59, 6.4, 2.07], [6.83, 3.47, 8.77], [4.83, 1.83, 9.13], [6.47, 9.4, 3.61], [4.44, 4.8, 4.77], [9.04, 8.0, 7.55], [2.53, 2.76, 8.32], [2.92, 6.99, 6.64], [6.23, 6.54, 4.14], [7.3, 5.86, 8.9], [1.92, 4.86, 4.87], [2.82, 2.95, 5.85], [9.25, 0.56, 6.86], [9.65, 7.98, 0.15], [2.35, 6.7, 0.69], [8.42, 9.36, 5.13], [7.16, 0.94, 8.61], [1.57, 0.71, 6.64], [0.27, 0.35, 4.63], [3.42, 6.84, 4.12], [6.99, 8.39, 9.05], [5.59, 2.79, 5.36], [2.75, 8.57, 2.55], [5.18, 7.1, 7.66], [9.02, 5.36, 7.13], [5.52, 4.42, 0.25], [5.51, 8.71, 1.11], [2.03, 0.81, 2.33]], "Mo": [[0.82, 6.66, 3.44], [8.77, 3.11, 2.56], [9.81, 3.99, 9.03], [2.64, 4.6, 2.48], [7.91, 2.95, 6.68]]}}, "density": {"method": "The volume that VASP's r²SCAN gave after the learned potential's quench.", "known_error": "Against 31 measured amorphous metals it was 3% high on average, and its root-mean-square error in a change was 9%.", "g_per_cm3": 7.43}}